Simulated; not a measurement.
{"material": "amorphous Y₀.₇P₀.₃O₁.₈ on SiGe", "family": "amorphous insulators on silicon, germanium and other cubic channels", "design": {"channel": "SiGe", "host": "Y", "guest": "P", "share": 0.3, "nitrogen": 0}, "what": "one cell of amorphous Y₀.₇P₀.₃O₁.₈", "formula": "Y25O65P11", "method": "Quenched from the melt with the learned potential PET-MAD, which also gave the vibrations, and relaxed with its cell in r²SCAN (our DFT code). The gap with vibrations is from one snapshot, so its difference from the gap at rest is noisy. A gap is at Γ. It passes over one filled level for every 20 anions, and up to as many empty ones that are spread over fewer than ten atoms. The optical permittivity is from r²SCAN in VASP.", "check_against_measurements": {"summary": "This method failed its check, against internal photoemission from one group on 12 channels and photoemission from seven groups on silicon. Between channels, a change in the insulator's conduction edge over the channel's valence edge was 0.68 eV off (root mean square), where 0.5 was allowed and predicting no change gives 0.70. A change of insulator was 0.69 eV off for electrons, against 0.64, and 0.87 for holes, against 0.92. Without silica, both were about twice as far off as predicting no change. Against internal photoemission, the conduction edges of insulators other than silica lay 0.5 eV too low on silicon, on average, and 0.5 eV too high on germanium. Barriers for holes were 0.7 eV too high on average, and Al₂O₃'s and HfO₂'s on silicon 0.9 to 2.3 eV too high. Nine of the alloy channels weren't compared, SiGe among them. The channel's gap, which the barrier for electrons subtracts, is unchecked, as are the density, the permittivity and the bonds.", "properties": {}}, "caveats": ["By our own rule, a cell is partly crystallised if its cations' strongest Bragg peak is over half a perfect crystal's. Glassy ones have 0.15 to 0.4 of it, and some lie between.", "The hybrid's gaps of these glasses can miss those of real films by about 2 eV either way. Silica's is 9.9 eV against a measured 8.9 (Afanas'ev and Stesmans, 2000)."], "quench_ps": 14.1, "partly_crystallised": false, "density_g_cm3": 4.168, "optical_permittivity_zz": 3.097, "gap_ev": {"r2scan": 4.808, "hse06": 5.862, "dielectric_dependent_pbe0": 7.295, "dielectric_dependent_pbe0_with_vibrations": 6.75}, "cations": {"P": {"anions_around": 4.0, "median_bond_angstrom": 1.543}, "Y": {"anions_around": 6.72, "median_bond_angstrom": 2.31}}, "largest_force_left_ev_angstrom": 0.019, "structure_from_learned_potential": {"lattice_angstrom": [[11.243, 0.0, 0.0], [0.0, 11.243, 0.0], [0.0, 0.0, 11.243]], "sites_fractional": [["O", 0.9541, 0.1951, 0.7382], ["O", 0.072, 0.3455, 0.9254], ["O", 0.373, 0.8431, 0.323], ["O", 0.2969, 0.5924, 0.8897], ["Y", 0.2922, 0.657, 0.235], ["O", 0.0035, 0.4838, 0.7651], ["O", 0.2796, 0.4334, 0.6546], ["O", 0.4062, 0.3286, 0.9227], ["O", 0.9335, 0.4936, 0.3539], ["P", 0.1465, 0.0881, 0.4781], ["P", 0.536, 0.9471, 0.6181], ["O", 0.037, 0.3026, 0.3289], ["O", 0.1601, 0.7434, 0.3664], ["P", 0.6225, 0.3171, 0.6519], ["O", 0.488, 0.606, 0.2643], ["O", 0.9072, 0.2636, 0.113], ["P", 0.3339, 0.5116, 0.5562], ["O", 0.9877, 0.535, 0.9936], ["O", 0.9174, 0.7614, 0.408], ["O", 0.8236, 0.0027, 0.9652], ["Y", 0.5611, 0.1838, 0.4015], ["Y", 0.2321, 0.2148, 0.9596], ["O", 0.1492, 0.9564, 0.1555], ["Y", 0.8996, 0.1716, 0.9227], ["O", 0.2045, 0.7247, 0.0523], ["Y", 0.852, 0.0897, 0.6187], ["Y", 0.8315, 0.8175, 0.987], ["Y", 0.3553, 0.143, 0.6411], ["O", 0.6147, 0.3509, 0.3325], ["O", 0.6002, 0.384, 0.7687], ["Y", 0.0459, 0.6438, 0.5064], ["O", 0.7661, 0.6433, 0.8823], ["O", 0.1572, 0.0746, 0.343], ["Y", 0.037, 0.1282, 0.1785], ["P", 0.0292, 0.8624, 0.73], ["O", 0.7641, 0.1047, 0.4408], ["P", 0.6475, 0.6916, 0.8298], ["Y", 0.156, 0.9193, 0.9602], ["Y", 0.048, 0.4181, 0.145], ["Y", 0.0314, 0.8606, 0.2821], ["O", 0.4119, 0.6723, 0.0646], ["Y", 0.0918, 0.3143, 0.6753], ["O", 0.558, 0.1593, 0.9474], ["O", 0.5498, 0.6079, 0.8797], ["Y", 0.4238, 0.4781, 0.796], ["Y", 0.7296, 0.3144, 0.1795], ["Y", 0.7968, 0.5067, 0.7177], ["Y", 0.2516, 0.315, 0.3262], ["O", 0.4984, 0.0371, 0.5207], ["O", 0.7001, 0.2085, 0.6691], ["O", 0.0981, 0.4428, 0.4926], ["O", 0.9983, 0.8032, 0.8524], ["O", 0.4587, 0.5466, 0.6026], ["O", 0.9342, 0.7712, 0.1478], ["O", 0.175, 0.2604, 0.1487], ["O", 0.1925, 0.2143, 0.5164], ["O", 0.7076, 0.9152, 0.3427], ["O", 0.5035, 0.2773, 0.591], ["O", 0.239, 0.005, 0.5385], ["O", 0.5837, 0.358, 0.0518], ["Y", 0.7716, 0.7722, 0.5433], ["P", 0.9783, 0.4434, 0.8949], ["O", 0.2382, 0.2181, 0.7633], ["O", 0.8527, 0.3871, 0.8868], ["Y", 0.2968, 0.8199, 0.498], ["O", 0.8931, 0.0204, 0.2744], ["O", 0.7504, 0.5001, 0.1706], ["O", 0.6308, 0.8189, 0.8742], ["O", 0.3404, 0.8149, 0.9035], ["O", 0.6881, 0.1174, 0.2421], ["O", 0.0208, 0.0646, 0.5153], ["O", 0.2027, 0.4881, 0.2327], ["O", 0.4957, 0.9408, 0.1316], ["O", 0.6775, 0.6751, 0.4008], ["O", 0.1113, 0.965, 0.7636], ["O", 0.6828, 0.4125, 0.572], ["O", 0.4147, 0.2181, 0.1101], ["O", 0.9184, 0.3261, 0.5222], ["O", 0.2613, 0.6244, 0.536], ["P", 0.4937, 0.2615, 0.0088], ["Y", 0.5581, 0.8083, 0.262], ["O", 0.8778, 0.6213, 0.5985], ["O", 0.6599, 0.6733, 0.6954], ["O", 0.313, 0.0387, 0.9841], ["O", 0.0972, 0.781, 0.6406], ["Y", 0.5887, 0.57, 0.0868], ["O", 0.6715, 0.9374, 0.6245], ["Y", 0.5692, 0.5139, 0.4214], ["P", 0.9886, 0.3887, 0.426], ["Y", 0.821, 0.6555, 0.2602], ["P", 0.3137, 0.6991, 0.9712], ["O", 0.4774, 0.0027, 0.732], ["O", 0.3841, 0.171, 0.3397], ["O", 0.0681, 0.1019, 0.9854], ["O", 0.3591, 0.4462, 0.4382], ["P", 0.766, 0.0365, 0.3218], ["O", 0.909, 0.8992, 0.6694], ["O", 0.4759, 0.8288, 0.5876], ["Y", 0.4925, 0.9642, 0.9413], ["Y", 0.3388, 0.0282, 0.2006], ["O", 0.6846, 0.7332, 0.1295]]}, "structure_after_r2scan": {"lattice_angstrom": [[11.611, 0.202, 0.428], [0.202, 11.337, -0.158], [0.428, -0.158, 10.928]], "sites_fractional": [["O", 0.9737, 0.2008, 0.7431], ["O", 0.0583, 0.3513, 0.9412], ["O", 0.3711, 0.8382, 0.3355], ["O", 0.2909, 0.6011, 0.8821], ["Y", 0.3007, 0.6448, 0.2597], ["O", 0.9535, 0.474, 0.8043], ["O", 0.2864, 0.4437, 0.6468], ["O", 0.4229, 0.3176, 0.8858], ["O", 0.9423, 0.4891, 0.3625], ["P", 0.1659, 0.1142, 0.4773], ["P", 0.5112, 0.9436, 0.6221], ["O", 0.0492, 0.3012, 0.3553], ["O", 0.1571, 0.7521, 0.3631], ["P", 0.6305, 0.3252, 0.638], ["O", 0.4933, 0.614, 0.2647], ["O", 0.9164, 0.2552, 0.1483], ["P", 0.3443, 0.5089, 0.5372], ["O", 0.9359, 0.5134, 0.0444], ["O", 0.9166, 0.7458, 0.3806], ["O", 0.8318, 0.0011, 0.961], ["Y", 0.5761, 0.1645, 0.391], ["Y", 0.2438, 0.2193, 0.9724], ["O", 0.1547, 0.9581, 0.1733], ["Y", 0.9299, 0.1505, 0.9332], ["O", 0.1983, 0.7327, 0.063], ["Y", 0.8763, 0.1233, 0.6062], ["Y", 0.8191, 0.8173, 0.974], ["Y", 0.3609, 0.164, 0.6422], ["O", 0.6081, 0.3239, 0.3094], ["O", 0.6107, 0.4068, 0.7534], ["Y", 0.0418, 0.6461, 0.4877], ["O", 0.74, 0.6241, 0.8821], ["O", 0.2013, 0.1169, 0.3395], ["Y", 0.0475, 0.1308, 0.2123], ["P", 0.0062, 0.8608, 0.7226], ["O", 0.7775, 0.0931, 0.4366], ["P", 0.639, 0.69, 0.823], ["Y", 0.1796, 0.9295, 0.9705], ["Y", 0.0501, 0.4134, 0.1744], ["Y", 0.0334, 0.8307, 0.2442], ["O", 0.3944, 0.6474, 0.069], ["Y", 0.0979, 0.3338, 0.7055], ["O", 0.5526, 0.1649, 0.9822], ["O", 0.5309, 0.6251, 0.8703], ["Y", 0.4285, 0.4889, 0.7811], ["Y", 0.7308, 0.3055, 0.1484], ["Y", 0.7971, 0.5076, 0.6957], ["Y", 0.2931, 0.3054, 0.2912], ["O", 0.4894, 0.0341, 0.521], ["O", 0.7093, 0.2206, 0.6616], ["O", 0.0777, 0.452, 0.5257], ["O", 0.9428, 0.7782, 0.8098], ["O", 0.4605, 0.5485, 0.5815], ["O", 0.9272, 0.7596, 0.1157], ["O", 0.1707, 0.2661, 0.1537], ["O", 0.2029, 0.2329, 0.5333], ["O", 0.717, 0.9096, 0.3377], ["O", 0.515, 0.2793, 0.593], ["O", 0.2405, 0.0216, 0.5401], ["O", 0.5784, 0.3792, 0.0282], ["Y", 0.7693, 0.7765, 0.5288], ["P", 0.9416, 0.425, 0.9355], ["O", 0.2349, 0.2271, 0.7762], ["O", 0.8361, 0.3455, 0.9437], ["Y", 0.2715, 0.824, 0.5128], ["O", 0.9077, 0.9971, 0.2635], ["O", 0.7139, 0.4937, 0.1971], ["O", 0.6332, 0.8186, 0.8714], ["O", 0.3497, 0.8132, 0.9221], ["O", 0.7132, 0.1034, 0.2301], ["O", 0.0389, 0.0904, 0.488], ["O", 0.203, 0.4885, 0.2451], ["O", 0.504, 0.9242, 0.136], ["O", 0.6816, 0.6759, 0.3939], ["O", 0.0833, 0.9401, 0.7955], ["O", 0.6852, 0.4093, 0.5429], ["O", 0.3923, 0.2889, 0.1025], ["O", 0.9058, 0.3363, 0.542], ["O", 0.2717, 0.6171, 0.5009], ["P", 0.4907, 0.2854, 0.9997], ["Y", 0.5629, 0.8033, 0.2787], ["O", 0.8785, 0.6322, 0.5927], ["O", 0.6617, 0.6713, 0.6847], ["O", 0.3266, 0.0455, 0.0057], ["O", 0.0896, 0.7902, 0.6232], ["Y", 0.5862, 0.5782, 0.0762], ["O", 0.6387, 0.9125, 0.6201], ["Y", 0.5914, 0.502, 0.3869], ["P", 0.9889, 0.3913, 0.4474], ["Y", 0.8203, 0.6454, 0.2351], ["P", 0.3091, 0.6968, 0.9792], ["O", 0.4613, 0.0147, 0.7417], ["O", 0.4167, 0.1529, 0.3142], ["O", 0.0907, 0.1022, 0.0026], ["O", 0.3752, 0.4302, 0.4221], ["P", 0.7818, 0.0236, 0.3128], ["O", 0.9151, 0.9296, 0.6509], ["O", 0.4357, 0.8377, 0.6027], ["Y", 0.5016, 0.971, 0.9485], ["Y", 0.342, 0.9982, 0.222], ["O", 0.6852, 0.7292, 0.1263]]}, "run_times": ["r²SCAN and HSE06 on the channel's crystal in our DFT code (8 atoms): 40 s on 16 vCPUs (AMD EPYC).", "melt, quench and vibrations of the glass with PET-MAD, 6 runs (101 atoms): 1,452 to 2,289 s each on 4 vCPUs (AMD EPYC).", "r²SCAN relaxation of the glass in our DFT code, 6 runs (101 atoms): 129 to 437 s each on 16 vCPUs (AMD EPYC).", "levels of the glass in our DFT code, once with HSE06 and twice with dielectric-dependent PBE0, 6 runs (101 atoms): 184 to 382 s each on 16 vCPUs (AMD EPYC).", "melt and quench of the insulator on the channel with PET-MAD, 10 runs (216 atoms): 576 to 1,354 s each on 16 vCPUs (AMD EPYC, Intel Xeon).", "r²SCAN relaxation of the stack in our DFT code, 10 runs (216 atoms): 161 to 466 s each on 16 vCPUs (AMD EPYC, Intel Xeon)."]}